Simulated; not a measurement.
{"formula": "Bi2GeTe4", "space_group": "R-3m", "property": "point defect", "of": {"defect": "Te vacancy", "site": ["Te", "6c", 0, 0, 0.1308]}, "method": {"name": "HSE06 supercell at one k-point, with the atoms held where r²SCAN+rVV10 left them after a search in PBEsol, and corrected for its size", "program": "VASP 6.6.1, with our DFT code for the band gap and the permittivities, and pydefect 0.10.1 for the correction", "known_error": "Seven anion vacancies' levels were 0.5 eV from measured ones on average."}, "notes": ["Charges from +2 to −2 were calculated, in a supercell of 49 atoms whose images lie 11.5 Å apart. There, at one mean-value k-point, away from Γ, VASP relaxed 16 defect structures with PBEsol, and then, with r²SCAN+rVV10, the best at each charge that the defect held. A relaxation stops, often at its first step in the second functional, once it is predicted to gain under 4 meV more in the first or 8 meV in the second, and that gain is counted. One that runs out of steps may have up to 50 meV left. The size correction (after Kumagai and Oba) uses a static permittivity of 32 to over 200 by axis. Of two sites it is on the one that is lowest at a charge of +2, by 0.25 eV in PBEsol. Its other charges were started only there, and on another site its levels may differ.", "Only the nearest neighbours are listed, so longer bonds may be left out.", "The remaining notes are on the crystal's structure and ground state.", "Without spin–orbit coupling, the gap in r²SCAN+rVV10 of a compound of Pb, Bi or Po can be far wider than the real one, as it is in PbTe and Bi₂Te₃.", "With spin–orbit coupling a gap in r²SCAN+rVV10 is usually too narrow, so it needn't be nearer the real one than the gap without."], "caution": "Some of these results are doubtful; see the notes after them.", "structure": {"cell": {"a": 4.335, "c": 41.922}, "sites": [["Bi", "6c", 0, 0, 0.4225], ["Ge", "3a", 0, 0, 0], ["Te", "6c", 0, 0, 0.1308], ["Te", "6c", 0, 0, 0.294]], "relaxed_in": "r²SCAN+rVV10", "starting_structure": "a calculated one from the Materials Project"}, "values": {"host_band_gap_eV": 1.0, "stable_charges": [2, -2], "transition_levels": [{"charges": "+2/-2", "above_valence_band_eV": 0.62, "below_conduction_band_eV": 0.38}]}, "ground_state": {"method": "r²SCAN+rVV10", "program": "our DFT code", "energy_above_hull_meV_per_atom": 22, "magnetic_order": "none"}, "notes_on_the_results": {"notes": ["VASP then ran HSE06 on five of the defect's structures and on the perfect cell, with the atoms held. Those are the states that were stable in r²SCAN or might become so, and the hybrid hasn't tested any other charge. The valence-band top is the perfect cell's highest level, moved by r²SCAN's step from its k-point to the true top, and the gap of 1.0 eV is HSE06's by our DFT code. Spin–orbit coupling is left out, and may narrow that gap by up to about 1 eV.", "As the Fermi level rises through the gap, the defect's charge goes from +2 to −2. (+2/−2) lies 0.62 eV above the valence-band top and 0.38 eV below the conduction-band bottom. It takes more than one electron at once (negative U), and there the charge +1 lies 0.26 eV higher, 0 lies 0.14 eV higher and −1 lies 0.27 eV higher.", "Counting from the valence-band top, the study from r²SCAN+rVV10's energies, in the same gap, has (+2/−2) at 0.54 eV.", "At a charge of +2, its 3 nearest Bi (at first 3.05 Å away) move about 0.25 Å outwards. At a charge of −2, one Bi atom nearby moves 1.3 Å towards the site, and then has 4 Te at 3.06 to 3.63 Å and 2 Bi at 3.13 to 3.29 Å.", "Not every starting structure settled in the search for a distortion that traps an electron at a charge of +2, so a lower state at a charge of +1 may have been missed."]}, "run_times": {"this_property": ["Our DFT code, r²SCAN single point, 2 runs (7 atoms): 5 s (49 k-points) and 6 s (196 k-points) on 4 vCPUs.", "Our DFT code, r²SCAN single point with band energies, 4 runs (7 atoms): from 6 s (49 k-points, bands at 42 k-points) to 17 s (49 k-points, bands at 24 k-points) on 4 vCPUs (Intel Xeon), summing to 42 s.", "Our DFT code, HSE06 single point with band energies (7 atoms, 100 k-points, bands at 6 k-points): 2.0 min on 16 vCPUs (Intel Xeon 6975P-C).", "Our DFT code, r²SCAN DFPT Γ-point phonons, permittivity and Born charges with their ground state (7 atoms, 98 k-points, 784-point k-mesh for the density and further k-points of its own for the field's response): 7.8 min on 4 vCPUs (Intel Xeon 6975P-C).", "Our DFT code, r²SCAN DFPT Γ-point phonons with their ground state (7 atoms, 432 k-points): 5 s on one H100 GPU.", "pydefect, finite-size charge corrections, 20 runs: 2 to 4 s each on 4 vCPUs, summing to 53 s.", "Its runs, timed or not, include those on the perfect crystal, and the semilocal search for the defect's structures."]}}